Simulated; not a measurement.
{"formula": "SrAgW2O8", "space_group": "P-1", "property": "electric field gradients and quadrupole couplings", "method": {"name": "r²SCAN", "program": "dft", "known_error": "In our tests on 74 crystals, none a known magnet or with a U, 83 quadrupole couplings lay typically 10% from the measured ones, but small ones can be far off, and in four salts with nearly degenerate d orbitals Fe's Mössbauer splittings were mostly 1.6 to 3 times too large."}, "notes": ["The gradients are for atoms at rest. Vzz is the tensor's principal value of largest size. A coupling is the size of eQVzz/h, for the isotope's tabulated quadrupole moment Q (Stone, IAEA, INDC(NDS)-0833, 2021). A site's number counts its element's sites in the structure's order.", "Spin–orbit coupling is left out, which can move the gradients at and beside W. In our tests it moved some heavy elements' by next to nothing, and Bi's in Bi₂Se₃ by over half.", "We haven't compared a gradient at W with measurement, so the known error doesn't cover it.", "The gradients are those of the magnetic state, whose order, uneven filling of the orbitals or slight distortion can give a site a gradient or an asymmetry that the structure's symmetry forbids. Where it makes a site's atoms differ, the largest is given. An NQR line leaves out the hyperfine field of that order, which would split it.", "The remaining notes are on the crystal's structure and ground state.", "r²SCAN can choose the wrong magnetic order, or give one to a crystal that really has none."], "caution": "Some of these results are doubtful; see the notes after them.", "values": {"sites": {"Ag": {"Vzz_1e21_V_per_m2": -2.5, "asymmetry": 0.97}, "Sr": {"Vzz_1e21_V_per_m2": 8.72, "asymmetry": 0.44, "isotope": "87Sr", "quadrupole_coupling_size_MHz": 64.3, "highest_NQR_line_MHz": 10.5}, "W": {"Vzz_1e21_V_per_m2": -17.6, "asymmetry": 0.81}, "O1": {"Vzz_1e21_V_per_m2": 2.88, "asymmetry": 0.28, "Vzz_axis": "at 22° to its shortest bond (to W)", "isotope": "17O", "quadrupole_coupling_size_MHz": 1.78, "highest_NQR_line_MHz": 0.527}, "O2": {"Vzz_1e21_V_per_m2": 4.34, "asymmetry": 0.08, "Vzz_axis": "at 58° to its shortest bond (to W)", "isotope": "17O", "quadrupole_coupling_size_MHz": 2.69, "highest_NQR_line_MHz": 0.805}, "O3": {"Vzz_1e21_V_per_m2": -1.95, "asymmetry": 0.79, "Vzz_axis": "towards a neighbouring W", "isotope": "17O", "quadrupole_coupling_size_MHz": 1.21, "highest_NQR_line_MHz": 0.331}, "O4": {"Vzz_1e21_V_per_m2": -6.87, "asymmetry": 0.89, "Vzz_axis": "at 82° to its shortest bond (to W)", "isotope": "17O", "quadrupole_coupling_size_MHz": 4.25, "highest_NQR_line_MHz": 1.15}}}, "structure": {"cell": {"a": 4.992, "b": 6.269, "c": 6.239, "alpha": 68.28, "beta": 89.06, "gamma": 69.02}, "sites": [["Ag", "1a", 0, 0, 0], ["Sr", "1f", 0.5, 0, 0.5], ["W", "2i", 0.2526, 0.4841, 0.831], ["O", "2i", 0.1312, 0.3187, 0.1751], ["O", "2i", 0.2343, 0.2253, 0.7769], ["O", "2i", 0.2946, 0.6813, 0.5599], ["O", "2i", 0.3541, 0.6919, -0.0003]], "relaxed_in": "r²SCAN", "starting_structure": "a calculated one from the Alexandria database"}, "ground_state": {"method": "r²SCAN", "program": "dft", "energy_above_hull_meV_per_atom": 41, "magnetic_order": "antiferromagnetic"}, "notes_on_the_results": {"notes": ["By Löwdin's projections, O1's p orbital along the axis of Vzz holds 1.59 electrons, and the two across it 1.68 each on average; O2's p orbital along the axis of Vzz holds 1.57 electrons, and the two across it 1.65 each on average; O4's p orbital along the axis of Vzz holds 1.77 electrons, and the two across it 1.60 each on average. These counts move charge from anions to cations, so they compare only between sites with like neighbours, and to about 0.03 electron. In our tests an imbalance of under 0.2 electron followed the gradient poorly.", "Where the asymmetry is near 1, Vzz's sign and axis say little.", "The remaining notes are on the crystal's structure and ground state.", "Without a U, the gap in r²SCAN of a compound with moments on an open d shell can be several times too narrow."]}, "run_times": {"this_property": ["r²SCAN single point with electric field gradients (24 atoms, 315 k-points, spin-polarised): 2.1 min on 16 vCPUs (AMD EPYC).", "r²SCAN single point (24 atoms, 315 k-points, spin-polarised): 2.7 min on 16 vCPUs (AMD EPYC).", "Together these used 77 vCPU-minutes."]}}